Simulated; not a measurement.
{"formula": "Si2N3H", "space_group": "Cmc2_1", "property": "effective masses", "method": {"name": "r²SCAN without spin–orbit coupling or phonons, as the bare bands' conductivity masses, averaged over each edge's carriers at 300 K", "program": "The DFT code and BoltzTraP2 26.3.1", "known_error": "In our tests against HSE06 with spin–orbit coupling, r²SCAN's mean masses were 8% off for the electrons of 12 semiconductors and 13% off for the holes of nine, which were mostly too light."}, "notes": ["A carrier's mass is the harmonic mean over directions.", "The distance to the next band is the least at one k-point, among the states within 0.1 eV of the edge.", "Coordinates of k are in the reciprocal axes of the conventional cell.", "The remaining notes are on the crystal's structure and ground state.", "The gap in r²SCAN is typically 20 to 30% too narrow, by our tests."], "structure": {"cell": {"a": 9.198, "b": 5.416, "c": 4.821}, "sites": [["Si", "8b", 0.1744, 0.1586, 0], ["N", "4a", 0, 0.2578, 0.0669], ["N", "8b", 0.2105, 0.1255, 0.6503], ["H", "4a", 0, 0.4003, 0.2045]], "relaxed_in": "r²SCAN", "starting_structure": "a calculated one from the Alexandria database"}, "values": {"electron_mass_mₑ": 0.47, "electron_masses_by_direction_mₑ": {"along c": 0.45, "along b": 0.48, "along a": 0.5}, "electron_density_of_states_mass_mₑ": 0.46, "effective_density_of_conduction_states_at_300_K_per_cm3": 7.9e+18, "conduction_bottom_at": "Γ", "distance_to_the_next_conduction_band_eV": 0.36, "hole_mass_mₑ": 2.2, "hole_masses_by_direction_mₑ": {"along a": 2.1, "along c": 2.1, "along b": 2.5}, "hole_density_of_states_mass_mₑ": 5.9, "effective_density_of_valence_states_at_300_K_per_cm3": 3.6e+20, "valence_top_at": "near k = (0.33, 0, 0.48)", "distance_to_the_next_valence_band_eV": 0.0}, "ground_state": {"method": "r²SCAN", "program": "dft", "energy_above_hull_meV_per_atom": 0, "magnetic_order": "none"}, "notes_on_the_results": {"notes": ["Two bands meet at the valence top, to within 5 meV."]}, "run_times": {"this_property": ["r²SCAN single point with band energies, 2 runs (12 atoms, 96 k-points): 6 s (bands at 1 k-point) and 7 s (bands at 84 k-points) on 4 vCPUs (AMD EPYC).", "r²SCAN single point with band energies, 4 runs (12 atoms, 96 k-points): from 8 s (bands at 289 k-points) to 9 s (bands at 320 k-points) on 16 vCPUs (AMD EPYC), summing to 33 s.", "BoltzTraP2, band interpolation and Boltzmann transport (12 atoms, 4 bands, 588 irreducible k-points): 10 s on 4 vCPUs (AMD EPYC).", "Together these used 10 vCPU-minutes."]}}